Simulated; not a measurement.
{"formula": "Ca4As3", "space_group": "Pbam", "property": "point defect", "of": {"defect": "N on As's site", "site": ["As", "8i", 0.1631, 0.1763, 0.2335]}, "method": {"name": "r²SCAN+rVV10 supercell at one k-point, searched from several starting structures in PBEsol, corrected for its size, and set against HSE06's band edges", "program": "VASP 6.6.1, with our DFT code for the band edges and the permittivity, and pydefect 0.10.1 for the correction"}, "notes": ["N₂ is taken as no richer than at 1000 K and 1 bar, and all else is at 0 K."], "caution": "Some of these results are doubtful; see the notes after them.", "structure": {"cell": {"a": 11.48, "b": 12.018, "c": 10.346}, "sites": [["Ca", "4e", 0, 0, 0.1852], ["Ca", "4g", 0.1014, 0.2929, 0], ["Ca", "4g", 0.2261, 0.5766, 0], ["Ca", "4h", 0.1247, 0.1365, 0.5], ["Ca", "8i", 0.0938, 0.7357, 0.2725], ["Ca", "8i", 0.1762, 0.4338, 0.3235], ["As", "4f", 0, 0.5, 0.1218], ["As", "4g", 0.1394, 0.8571, 0], ["As", "4h", 0.0388, 0.5975, 0.5], ["As", "4h", 0.1354, 0.8864, 0.5], ["As", "8i", 0.1631, 0.1763, 0.2335]], "relaxed_in": "r²SCAN+rVV10", "starting_structure": "a measured one from the Crystallography Open Database"}, "values": {"host_band_gap_eV": 1.13, "stable_charges": [2, 0, -1], "further_charges_may_be_stable": true, "transition_levels": [{"charges": "+2/0", "above_valence_band_eV": 0.22, "below_conduction_band_eV": 0.9}, {"charges": "0/-1", "above_valence_band_eV": 1.05, "below_conduction_band_eV": 0.07}], "formation_energy_with_fermi_level_at_valence_band_top_eV": {"+2": 0.87, "0": 1.31, "-1": 2.36}, "formation_energy_with_fermi_level_in_mid_gap_eV": 1.31, "growth_for_these_energies": {"favours_the_defect": "most", "chemical_potentials_from_elements_at_0_K_eV": {"N": -1.03, "As": -1.31}, "in_equilibrium_with": ["N₂ gas at 1000 K and 1 bar", "solid Ca₃AsN from the Materials Project"]}, "unpaired_electrons": {"+2": 0, "0": 0, "-1": 1}}, "ground_state": {"method": "r²SCAN+rVV10", "program": "our DFT code", "energy_above_hull_meV_per_atom": 0, "magnetic_order": "none"}, "notes_on_the_results": {"notes": ["Charges from +2 to −2 were calculated, in a supercell of 56 atoms whose images lie 10.3 Å apart. There, at one mean-value k-point, away from Γ, VASP relaxed 20 defect structures with PBEsol, and then, with r²SCAN+rVV10, the best at each charge that the defect held. A relaxation stops, often at its first step in the second functional, once it is predicted to gain under 4 meV more in the first or 8 meV in the second, and that gain is counted. One that runs out of steps may have up to 50 meV left. The size correction (after Kumagai and Oba) uses a static permittivity of 18 to 24 by axis. Of three sites it is on the one that is lowest at a charge of 0, by 0.24 and 0.60 eV in PBEsol. Its other charges were started only there, and on another site its levels may differ. Of the five sites that As has, only three were calculated.", "Aligned by the mean electrostatic potential, HSE06's valence-band top lies 0.19 eV below r²SCAN+rVV10's, and its conduction-band bottom 0.18 eV above r²SCAN+rVV10's, whose gap is 0.75 eV with the supercell's settings. Unless it is said below, a deep level stays put while those edges move, so its depth changes by that edge's shift.", "The level (+2/0) takes more than one electron at once, but there the charge +1 lies 0.04 eV higher with its hole self-trapped (and its self-interaction taken out), so near that a negative U isn't shown.", "At a charge of 0, it has 5 Ca at 2.39 to 2.60 Å, where As had 7 Ca at 2.83 to 3.24 Å (of which 3 Ca are now 3.35 to 4.39 Å away), and lies 0.9 Å off the site. At a charge of −1, with one unpaired electron and 68% of the atoms' spin on two As, it has 5 Ca at 2.40 to 2.56 Å, where As had 7 Ca at 2.83 to 3.24 Å (of which 3 Ca are now 3.57 to 4.40 Å away), and lies 0.9 Å off the site. At a charge of +2, it has 5 Ca at 2.39 to 2.56 Å, where As had 7 Ca at 2.83 to 3.24 Å (of which 3 Ca are now 3.37 to 4.42 Å away), and lies 0.9 Å off the site, and 2 As atoms have moved 0.7 to 0.8 Å off their sites.", "The following capture's numbers are only for information, and aren't settled, since one of its two states is never stable. At a charge of +1 the defect can capture an electron from the conduction-band bottom, which frees 0.94 eV. The atoms then move, by 4.3 amu^½ Å in mass-weighted distance, and give 0.40 eV to phonons, so the emission peaks at 0.55 eV. Of that relaxation, 0.09 eV is the correction for the cell's size, mostly for the ions' polarisation beyond it. The motion and its forces are only those within the cell. By the forces that set off that motion, the phonons' mean energy is 20 meV, and so the Huang–Rhys factor is 20. That makes the band 0.21 eV wide at half its height in the cold, and 0.35 eV at 300 K. The two states' parabolas cross 0.19 eV up, which is the classical barrier to capture without light. Any error in HSE06's gap passes into these energies. This capture is at the level (+1/0), 0.18 eV above the valence-band top and 0.94 eV below the conduction-band bottom. That isn't among the levels above, since the state at a charge of +1 misses being stable by 0.04 eV where it comes nearest. In that state the hole traps itself. It is shared by two As, which close from 4.04 to 3.59 Å and hold 32% and 26% of its orbital.", "That near the valence-band top, and at so high a charge, (+2/0) may not lie in the gap at all, given the error of the correction for the cell's size.", "With the Fermi level at the valence-band top, the formation energy is 1.13 eV at a charge of +1. By these runs that charge is never stable.", "The level (0/−1) lies inside r²SCAN's own conduction band, and would leave the gap if it moved with that edge to HSE06's. The level (0/−1) lies so near the conduction-band bottom that the charge −1 may not be stable. An electron that might trap itself beside it wasn't sought. Only the nearest neighbours are listed, so longer bonds may be left out.", "The remaining notes are on the crystal's structure and ground state.", "An estimate puts this formula's other structure higher. It rests on a stored DFT result in ABINIT's r²SCAN, shifted by a fit to the scale of our DFT code's r²SCAN+rVV10. Only the shift depends on a structure that a learned potential relaxed.", "At its size, the gap in r²SCAN+rVV10 is typically 20 to 40% too narrow, by our tests, and can be under half the real one."], "on_the_method": {"known_error": "This sort of defect wasn't checked systematically, but donors' levels deeper than 0.1 eV were 0.4 eV from measured ones on average, and anion vacancies' 0.6 eV; formation energies were 0.5 eV off for Schottky and Frenkel pairs, nearly all in halides, and a like calculation of neutral oxygen vacancies was 0.8 eV off."}}, "run_times": {"this_property": ["Our DFT code, r²SCAN single point (56 atoms, 8 k-points): 45 s on 4 vCPUs (AMD EPYC).", "Our DFT code, r²SCAN single point (56 atoms, 36 k-points): 40 s on 16 vCPUs (AMD EPYC).", "Our DFT code, r²SCAN single point with band energies, 2 runs (56 atoms, 3×3×3 k-mesh): 30 s (bands at 8 k-points) and 70 s (bands at 42 k-points) on 16 vCPUs (AMD EPYC).", "Our DFT code, r²SCAN single point with band energies (56 atoms, 3×3×3 k-mesh, bands at 4 k-points): 80 s on 4 vCPUs (Intel Xeon 6975P-C).", "Our DFT code, HSE06 single point with band energies (56 atoms, 4 k-points, bands at 1 k-point): 35 min on 32 vCPUs (Intel Xeon).", "Our DFT code, r²SCAN DFPT Γ-point phonons, permittivity and Born charges with their ground state (56 atoms, 3×3×3 k-mesh, further k-points of its own for the field's response): 28 s on one H100 GPU.", "pydefect, finite-size charge corrections, 29 runs: 2 to 5 s each on 4 vCPUs, summing to 83 s.", "Its runs, timed or not, include those on the perfect crystal, and any on an element, but not those behind its hull of competing phases."]}}